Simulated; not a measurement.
{"formula": "MgAmSi2O6", "space_group": "C2/c", "property": "magnetic ordering temperature, exchange couplings and magnons", "method": {"name": "r²SCAN fit to collinear orders' energies, with a classical Monte Carlo", "program": "The DFT code and UppASD 6.0.2", "known_error": "Our tests had too few crystals with such spins to give its error."}, "notes": ["These values belong to the calculated collinear order, which may well not be the real one, and another order would have others.", "The couplings are from the energies of collinear orders, with the relaxed crystal held. 16 runs were made, in cells of up to 40 atoms. The k-meshes have 45 to 90 points.", "The Curie–Weiss temperature is much rougher than an ordering temperature, and can have the wrong sign where couplings compete.", "With the same couplings, quantum spins S would have mean-field and Curie–Weiss temperatures (S + 1)/S times as large as these classical ones.", "The remaining notes are on the crystal's structure and ground state.", "Nearly all the compounds of Am from which the hull is built are copies of like elements' compounds, so a missing competing phase is likelier than usual.", "A partly filled 5f shell has several states in r²SCAN, and a calculation can end in one that is up to 0.1 eV per atom above the lowest, with another gap and another ranking of the magnetic orders. In our tests against measurement, r²SCAN bound trivalent americium too weakly, by about 0.8 eV for each Am atom, and tetravalent by 0.4. So it can make americium divalent where it really isn't.", "The ground state's moments on americium are the spins alone, without the orbital moments that spin–orbit coupling brings. In trivalent americium, the usual kind, the orbital moment cancels the spin, so americium may really have no moment.", "r²SCAN puts the filled 5f levels of americium too high and the empty ones too low, so the real gap may be much wider than r²SCAN's, as it was by 1.5 to 2 eV in our tests of three dioxides.", "The ground state's band edges weren't searched for again with spin–orbit coupling, so its gap with that may be too wide. The ground state's two gaps alone don't show whether spin–orbit coupling has inverted the bands.", "With spin–orbit coupling a gap in r²SCAN is usually too narrow, unless the bands are inverted, so it needn't be nearer the real one than the gap without.", "r²SCAN can choose the wrong magnetic order, or give one to a crystal that really has none."], "caution": "Some of these results are doubtful; see the notes after them.", "structure": {"cell": {"a": 9.877, "b": 9.21, "c": 5.312, "beta": 104.71}, "sites": [["Mg", "4e", 0, 0.0927, 0.25], ["Am", "4e", 0, 0.6934, 0.25], ["Si", "8f", 0.2191, 0.4087, 0.2887], ["O", "8f", 0.1133, 0.0792, 0.6346], ["O", "8f", 0.1456, 0.2551, 0.2125], ["O", "8f", 0.1576, 0.4861, 0.5224]], "relaxed_in": "r²SCAN", "starting_structure": "a guess, made by putting other elements into another crystal's structure, with its cell estimated from like compounds, by learned potentials and a fit to DFT's volumes"}, "values": {"neel_temperature_K": null}, "ground_state": {"method": "r²SCAN", "program": "dft", "energy_above_hull_meV_per_atom": 28, "magnetic_order": "antiferromagnetic", "kind_of_order_is_decided_in_this_method": false}, "notes_on_the_results": {"notes": ["Because of the f moments of Am, none of the figures below is given as a value.", "They are fitted to E = −Σ J e·e over pairs of unit vectors, so a positive J favours parallel spins. There are 7 couplings, out to 7.8 Å, which take in those of longer bonds. The fit misses the energies by 0.01 meV per spin, where those energies span 1.9 meV per spin. The spins are Am 7.0 μB, by the orders' net moments. Spin–orbit coupling is left out, and the functional describes the f moments of Am badly, so what follows may be far from the truth.", "The chief couplings in meV, each with the first atom's number of such neighbours and how their spins lie: Am–Am −0.54 (2 at 4.44 Å, opposed), +0.37 (2 at 5.09 Å, parallel), +0.19 (2 at 5.31 Å, parallel), +0.01 (2 at 6.24 Å, opposed), +0.08 (2 at 6.26 Å, parallel), +0.01 (4 at 6.75 Å, opposed), +0.02 (4 at 7.78 Å, opposed).", "All of one atom's couplings add up to: Am +2.17 meV. In such a sum each counts as positive where it favours this order. In the model, parallel spins lie 0.90 meV per spin above this order, with the structure held.", "In the model this order is stable against every small turn, so no spiral, canting or other order lies lower.", "In a classical Monte Carlo (UppASD) it orders at 5.4 K, against 8.4 K in mean field. The Curie–Weiss temperature is +1.4 K for these classical spins.", "Magnons, by UppASD's linear spin-wave theory without anisotropy: their band is 0.89 meV wide, and long waves travel at 0.19 km/s in the fastest direction and 0.10 in the slowest.", "The remaining notes are on the crystal's structure and ground state.", "The magnetic order is undecided, since the lowest states are too close to rank with confidence.", "The gap depends on the order: in r²SCAN and on the same k-points, another state, with a net moment of 7.0 μB per formula unit, has a gap that is 0.16 eV narrower."]}, "run_times": {"this_property": ["r²SCAN single point, 16 runs (spin-polarised): from 24 s to 88 s (both of those: 40 atoms, 54 k-points) on 16 vCPUs, summing to 11 min.", "UppASD, classical Heisenberg Monte Carlo temperature scan with the model's ground state and spin waves (4 spins and 36 couplings per cell, supercells of some thousands of spins): 23 s on 16 vCPUs (AMD EPYC).", "Together these used 3.1 vCPU-hours."]}}